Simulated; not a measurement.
{"formula": "BaReO4", "space_group": "I4_1/a", "property": "Bader charges", "method": {"name": "r²SCAN, with Bader's analysis of the density", "program": "our DFT code", "known_error": "In our tests on over 100 crystals, our DFT code's and VASP's mean charges of an element differed by 0.01 e in the median, and by about 0.3 e at most, in perchlorates, where our DFT code's match a calculation with all the electrons."}, "notes": ["A Bader charge is not an oxidation state: in a salt it's usually smaller, and in an alloy it also counts how the atoms share the space.", "Our own script averages the atoms' charges, and gives any maximum of the density on a bond between two like atoms of a non-metal or metalloid to those atoms.", "The values leave out spin–orbit coupling.", "The remaining notes are on the crystal's structure and ground state.", "The magnetic orders were compared without spin–orbit coupling, which is strong on Re, and can change which is lowest.", "r²SCAN can choose the wrong magnetic order, or give one to a crystal that really has none."], "caution": "The crystal's structure or ground state is in some doubt; see the notes after the results.", "values": {"mean_charges_e": {"Ba": 1.69, "Re": 2.66, "O": -1.09}, "mean_basin_volumes_Å3": {"Ba": 23.8, "Re": 13.0, "O": 16.3}}, "structure": {"origin_choice": 2, "cell": {"a": 5.698, "c": 12.553}, "sites": [["Ba", "4a", 0, 0.25, 0.125], ["Re", "4b", 0, 0.25, 0.625], ["O", "16f", 0.1198, 0.0031, 0.693]], "relaxed_in": "r²SCAN", "starting_structure": "a calculated one, made by putting other elements into a structure from the Materials Project or the Crystallography Open Database and relaxing it with the learned potential PET-OMat"}, "ground_state": {"method": "r²SCAN", "program": "our DFT code", "energy_above_hull_meV_per_atom": 21, "magnetic_order": "antiferromagnetic"}, "notes_on_the_results": {"notes": ["The remaining notes are on the crystal's structure and ground state.", "Without a U, the gap in r²SCAN of a compound with moments on an open d shell can be several times too narrow."]}, "run_times": {"this_property": ["Our DFT code, r²SCAN single point with Bader charges (24 atoms, 128 k-points, spin-polarised): 43 s on 16 vCPUs (AMD EPYC)."]}}